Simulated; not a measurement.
{"formula": "MgV6O15", "space_group": "P1", "property": "band gap", "method": {"name": "HSE06, without phonons or spin–orbit coupling", "program": "dft", "known_error": "In our tests HSE06 left no gap in two magnets that are measured to have one of about 1 eV or more."}, "notes": ["The calculation keeps the crystal's symmetry, so it could miss a gap that needs orbitals or charges to order, or atoms to pair.", "The remaining notes are on the crystal's structure and ground state.", "r²SCAN+U can choose the wrong magnetic order, or give one to a crystal that really has none.", "A U can give moments to a compound with one d electron that really has none, as it does the metal SrVO₃, and VO₂, whose ions really pair."], "caution": "The crystal's structure or ground state is in some doubt; see the notes after the results.", "values": {"band_gap_eV": 0.0, "sizes_of_the_largest_moments_within_atomic_spheres_μB": {"V": 0.71}}, "structure": {"cell": {"a": 3.593, "b": 7.676, "c": 10.409, "alpha": 65.42, "beta": 81.76, "gamma": 79.77}, "sites": [["Mg", "1a", 0.2411, 0.1025, -0.121], ["V", "1a", 0.2104, 0.6415, 0.161], ["V", "1a", 0.4171, 0.1759, 0.1704], ["V", "1a", 0.3452, 0.5675, 0.8591], ["V", "1a", 0.752, 0.3246, 0.3803], ["V", "1a", 0.8153, 0.9088, 0.6953], ["V", "1a", 0.9466, 0.8767, 0.4002], ["O", "1a", 0.0899, 0.753, 0.2732], ["O", "1a", 0.2139, 0.8169, 1.0018], ["O", "1a", 0.2733, 0.3375, 0.3203], ["O", "1a", 0.3419, 0.4456, 0.043], ["O", "1a", 0.3373, 0.8289, 0.7036], ["O", "1a", 0.4419, 0.9444, 0.3505], ["O", "1a", 0.5045, 0.0945, 0.0452], ["O", "1a", 0.3861, 0.3941, 0.8059], ["O", "1a", 0.665, 0.4171, 0.4917], ["O", "1a", 0.7288, 0.5601, 0.194], ["O", "1a", 0.7617, 0.0618, 0.7768], ["O", "1a", 0.8215, 0.0668, 0.4948], ["O", "1a", 0.8329, 0.6487, 0.8464], ["O", "1a", 0.8966, 0.1765, 0.2146], ["O", "1a", 0.9492, 0.7038, 0.5519]], "relaxed_in": "r²SCAN+U (U = 1 eV on V)", "starting_structure": "a calculated one from the Materials Project"}, "ground_state": {"method": "r²SCAN+U", "program": "dft", "energy_above_hull_meV_per_atom": 49, "band_gap_eV": 0.0, "magnetic_order": "ferrimagnetic", "kind_of_order_is_decided_in_this_method": false}, "notes_on_the_results": {"notes": ["Neither spin has a gap at the Fermi level in HSE06.", "The remaining notes are on the crystal's structure and ground state.", "The crystal's relaxation moved far from the starting structure.", "The magnetic order is undecided, since a last start reached a state below the one that is given, and no other orders were tried there.", "Against the structure on which the magnetic orders were first compared, the lowest one's relaxation strains the crystal by up to 3.5% and shifts atoms by up to 0.48 Å.", "Relaxed from the crystal's structure, a start with parallel spins ends as low or lower, so the magnetic order is in doubt.", "Relaxed from the opposed order's symmetrised structure and larger moments, the crystal reaches a state with parallel spins that lies 5.5 meV per magnetic atom below the state that is given.", "The ground state's Fermi level lies about 1.0 eV above a gap of about 0.9 eV, with 2 electrons between them for every 22 atoms.", "The crystal comes out as a metal with its U, which suits insulators: a U favours moments, and an order of charges or orbitals that would open a gap can be missed."]}, "run_times": {"this_property": ["HSE06 single point with band energies, 2 runs (22 atoms, 96 k-points, bands at 4 k-points, spin-polarised): 9.9 to 11 min each on 32 vCPUs (AMD EPYC).", "PBEsol+U single point, 2 runs (22 atoms, 12 k-points, spin-polarised): 12 to 15 s each on 4 vCPUs (AMD EPYC).", "PBEsol+U search for the lowest filling of the orbitals (22 atoms, 12 k-points, spin-polarised, light settings): 36 s on 4 vCPUs (AMD EPYC).", "Together these used 11 vCPU-hours."]}}